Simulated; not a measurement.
{"formula": "CdSiP2", "space_group": "I-42d", "property": "point defect", "of": {"defect": "interstitial H"}, "method": {"name": "HSE06 supercell at one k-point, with the atoms relaxed from where r²SCAN left them after a search in PBEsol, and corrected for its size, with r²SCAN's changes of energy in a larger supercell of 96 atoms", "program": "VASP 6.6.1, with our DFT code for the band gap and the permittivities, and pydefect 0.10.1 for the correction", "known_error": "Hydrogen's levels were 0.09 eV from measured ones on average in eight semiconductors; those tests had no larger supercell and no relaxation in the hybrid."}, "notes": ["Charges from +1 to −1 were calculated, in a supercell of 48 atoms whose images lie 10.4 Å apart. There, at one mean-value k-point, away from Γ, VASP relaxed twelve defect structures with PBEsol, and then, with r²SCAN, the best at each charge that the defect held. A relaxation stops, often at its first step in the second functional, once it is predicted to gain under 4 meV more in the first or 8 meV in the second, and that gain is counted. One that runs out of steps may have up to 50 meV left. The size correction (after Kumagai and Oba) uses a static permittivity of 11.8 to 12.3 by axis.", "Only its likeliest places were calculated, so a lower one may have been missed. Only the nearest neighbours are listed, so longer bonds may be left out.", "The remaining notes are on the crystal's structure and ground state.", "The gap in r²SCAN is typically 20 to 30% too narrow, by our tests."], "values": {"host_band_gap_eV": 2.01, "stable_charges": [1, -1], "transition_levels": [{"charges": "+1/-1", "above_valence_band_eV": 1.51, "below_conduction_band_eV": 0.5}]}, "structure": {"cell": {"a": 5.694, "c": 10.482}, "sites": [["Cd", "4a", 0, 0, 0], ["Si", "4b", 0, 0, 0.5], ["P", "8d", 0.2962, 0.25, 0.125]], "relaxed_in": "r²SCAN", "starting_structure": "a calculated one from the Open Quantum Materials Database"}, "ground_state": {"method": "r²SCAN", "program": "our DFT code", "energy_above_hull_meV_per_atom": 0, "magnetic_order": "none"}, "notes_on_the_results": {"notes": ["VASP then relaxed the perfect cell and three of the defect's structures in HSE06, on the same lattice. The perfect cell's atoms moved by up to 0.01 Å, which gained 0.00 eV, and the defect's structures were given the same moves beforehand. The valence-band top is the perfect cell's highest level, moved by r²SCAN's step from its k-point to the true top, and the gap of 2.0 eV is HSE06's by our DFT code.", "With r²SCAN, VASP also relaxed the states that are stable or nearly so in a larger supercell, of 96 atoms whose images lie 13.2 Å apart, and corrected them likewise. That changed their energies by +0.02 eV at +1, 0.00 eV at 0 and +0.09 eV at −1. HSE06 wasn't run in that cell, and its energies at those charges are given the same changes.", "As the Fermi level rises through the gap, the defect's charge goes from +1 to −1. (+1/−1) lies 1.51 eV above the valence-band top and 0.50 eV below the conduction-band bottom. It takes more than one electron at once (negative U), and there the charge 0 lies 0.47 eV higher by a hydrogen-like estimate.", "Counting from the valence-band top, the study from r²SCAN's energies, in the same gap, has (+1/−1) at 1.46 eV.", "At a charge of +1, it has 1 P at 1.43 Å. At a charge of −1, it has 1 Si at 1.56 Å.", "The defect's own relaxation in HSE06 gained 0.03 eV at +1, 0.02 eV at 0 and 0.02 eV at −1.", "From H₂ gas at 1000 K and 1 bar, whatever else that would form, H⁺ costs 0.45 eV with the Fermi level at the valence-band top."]}, "run_times": {"this_property": ["Our DFT code, r²SCAN single point (8 atoms, 75 k-points): 7 s on 4 vCPUs (AMD EPYC).", "Our DFT code, HSE06 single point with band energies (8 atoms, 75 k-points, bands at 3 k-points): 36 s on 16 vCPUs (AMD EPYC).", "Our DFT code, r²SCAN single point with band energies (8 atoms, 5×5×5 k-mesh, bands at 4 k-points): 8 s on 4 vCPUs (AMD EPYC).", "Our DFT code, r²SCAN DFPT Γ-point phonons, permittivity and Born charges with their ground state (8 atoms, 5×5×5 k-mesh, further k-points of its own for the field's response): 20 s on 16 vCPUs (AMD EPYC).", "pydefect, finite-size charge corrections, 16 runs: 2 to 3 s each on 4 vCPUs, summing to 37 s.", "Its runs, timed or not, include those on the perfect crystal, and the semilocal search for the defect's structures."]}}